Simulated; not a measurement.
{"formula": "CuGa5S8", "space_group": "P-42m", "property": "band gap", "method": {"name": "HSE06, without phonons or spin–orbit coupling, but for the values that name the coupling", "program": "dft", "known_error": "In our tests on 80 compounds of Cu or Ag, HSE06 missed the measured gap by 0.35 eV on average, and was usually too narrow."}, "caution": "The crystal's structure or ground state is in some doubt; see the notes after the results.", "values": {"band_gap_eV": 2.22, "gap_type": "indirect", "valence_top_at": "A", "conduction_bottom_at": "Γ", "least_direct_gap_eV": 2.37, "least_direct_gap_at": "Γ", "band_gap_with_spin_orbit_eV": 2.19}, "measured": ["Measured on CuGa5S8 (amorphous): band gap 2.0 eV (film, spray pyrolysis).", "Measured on CuGa5S8 (amorphous): band gap 2.0 eV (film, spray-pyrolysed)."], "structure": {"cell": {"a": 5.2, "c": 10.667}, "sites": [["Cu", "1a", 0, 0, 0], ["Ga", "1b", 0.5, 0.5, 0.5], ["Ga", "4m", 0, 0.5, 0.2459], ["S", "4n", 0.24, 0.24, 0.3822], ["S", "4n", 0.2547, 0.2547, 0.876]], "relaxed_in": "r²SCAN", "starting_structure": "a calculated one, made by putting other elements into a structure from the Materials Project or the Crystallography Open Database and relaxing it with the learned potential PET-OMat"}, "ground_state": {"method": "r²SCAN", "program": "dft", "energy_above_hull_meV_per_atom": 6, "band_gap_eV": 1.39, "magnetic_order": "none"}, "notes_on_the_results": {"notes": ["The gap with spin–orbit coupling is HSE06's, less the 0.03 eV that the coupling takes from the gap in r²SCAN on this structure.", "The remaining notes are on the crystal's structure and ground state.", "The crystal lies 6 meV per atom above another structure of this formula, one built by analogy with a form of CuIn₅Te₈, in space group C2."]}, "run_times": {"this_property": ["HSE06 single point with band energies (14 atoms, 75 k-points, bands at 5 k-points): 41 s on 16 vCPUs (AMD EPYC).", "r²SCAN+SOC single point with band energies (14 atoms, 36 k-points, with a search for the band edges over many further k-points): 58 s on 16 vCPUs (AMD EPYC).", "Together these used 26 vCPU-minutes.", "Of these, the runs added for a study of the band edges with spin–orbit coupling (methods run: r²SCAN+SOC) used 15 vCPU-minutes.", "A calculation may also rest on runs that weren't added for it."]}}